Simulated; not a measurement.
{"formula": "SrFeSn(PO4)3", "space_group": "R-3", "property": "band gap", "method": {"name": "HSE06, without phonons or spin–orbit coupling, but for the values that name the coupling", "program": "dft", "known_error": "In our tests on 44 magnetic insulators of 3d metals, HSE06 missed the measured gap, mostly an edge of absorption, by 0.7 eV on average, and was usually too wide."}, "notes": ["HSE06's band edges were sought on its k-mesh, at points where the ground state's bands lie at or near their edges, and where its own levels pointed to a narrower gap. So a place that symmetry doesn't fix is usually taken from those bands, and is only rough.", "Excitations within a partly filled d shell can absorb light far below this gap.", "That is with the moments along c, and is only an estimate, since a magnet's band edges may be other states in the two methods.", "Coordinates of k are in the reciprocal axes of the conventional cell.", "The remaining notes are on the crystal's structure and ground state.", "r²SCAN+U can choose the wrong magnetic order, or give one to a crystal that really has none."], "caution": "The crystal's structure or ground state is in some doubt; see the notes after the results.", "structure": {"cell": {"a": 8.45, "c": 22.947}, "sites": [["Sr", "3a", 0, 0, 0], ["Sr", "3b", 0, 0, 0.5], ["Fe", "6c", 0, 0, 0.1513], ["Sn", "6c", 0, 0, 0.3516], ["P", "18f", 0.0024, 0.292, 0.7513], ["O", "18f", 0.0134, 0.2108, 0.6924], ["O", "18f", 0.0203, 0.829, 0.5885], ["O", "18f", 0.062, 0.8417, 0.1981], ["O", "18f", 0.0618, 0.8566, 0.9071]], "relaxed_in": "r²SCAN+U (U = 2.5 eV on Fe)", "starting_structure": "a calculated one from the Open Quantum Materials Database"}, "values": {"band_gap_eV": 4.3, "gap_type": "indirect, but nearly direct", "valence_top_at": "near k = (0.2, 0.33, 1.07)", "conduction_bottom_at": "zone-boundary point k = (0, 0, 1.5)", "least_direct_gap_eV": 4.32, "least_direct_gap_at": "near k = (0.2, 0.33, 1.07)", "band_gap_with_spin_orbit_eV": 4.28, "sizes_of_the_largest_moments_within_atomic_spheres_μB": {"Fe": 4.12}}, "ground_state": {"method": "r²SCAN+U", "program": "dft", "energy_above_hull_meV_per_atom": 6, "band_gap_eV": 3.14, "band_gap_with_spin_orbit_eV": 3.12, "magnetic_order": "antiferromagnetic"}, "notes_on_the_results": {"notes": ["The gap with spin–orbit coupling is HSE06's, less the 0.02 eV that the coupling takes from the gap in r²SCAN+U on this structure.", "The remaining notes are on the crystal's structure and ground state.", "Started from a learned potential's guess instead, DFT relaxes the crystal into another form, with space group R-3 and 13.02 Å³ per atom, which is 3 meV per atom lower."]}, "run_times": {"this_property": ["HSE06 single point with band energies (36 atoms, 16 k-points, bands at 3 k-points, spin-polarised): 2.7 min on 16 vCPUs (AMD EPYC)."]}}